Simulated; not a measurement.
{"formula": "Pb3CrO6", "space_group": "Cmc2_1", "property": "spin–orbit splittings at the band edges", "method": {"name": "r²SCAN with spin–orbit coupling", "program": "dft", "known_error": "In our tests on 11 semiconductors with no atom heavier than tellurium, r²SCAN's split-off energies were typically 5% under the measured ones (in Carrier and Wei, arXiv:cond-mat/0403409), while its gaps are usually too narrow, and its spin splittings have had only one test against measurement (Sakano et al., arXiv:1205.3005)."}, "notes": ["The bands, and so the gap, were made self-consistent with spin–orbit coupling, with no atom moved.", "Coordinates of k are in the reciprocal axes of the conventional cell.", "The remaining notes are on the crystal's structure and ground state.", "The gap in r²SCAN+rVV10 is typically 20 to 30% too narrow, by our tests."], "structure": {"cell": {"a": 9.213, "b": 12.202, "c": 6.003}, "sites": [["Pb", "4a", 0, 0.1005, 0], ["Pb", "8b", 0.2045, 0.4067, 0.0163], ["Cr", "4a", 0, 0.304, 0.5549], ["O", "4a", 0, 0.2845, 0.2879], ["O", "4a", 0, 0.4366, 0.6155], ["O", "8b", 0.1452, 0.2465, 0.6673], ["O", "8b", 0.1578, 0.0058, 0.2589]], "relaxed_in": "r²SCAN+rVV10", "starting_structure": "a calculated one from the Alexandria database"}, "values": {"r²SCAN_gap_without_the_coupling_eV": 1.51, "r²SCAN_gap_with_the_coupling_eV": 1.52, "valence_top_at": "near k = (0.5, 0, 0)", "conduction_bottom_at": "near k = (0.67, 0, 0)", "valence_spin_splitting_meV": 3, "conduction_spin_splitting_meV": 63}, "ground_state": {"method": "r²SCAN+rVV10", "program": "dft", "energy_above_hull_meV_per_atom": 23, "magnetic_order": "none"}, "notes_on_the_results": {"notes": ["Without the coupling, neither edge is a threefold level that lies clear of the other bands, so no split-off energy is given.", "Spins at the valence edge: the band's two branches lie 2.9 meV apart. The edge is a valley away from the k-points at which time reversal makes them meet, so it has no linear coefficient.", "Spins at the conduction edge: the band's two branches lie 63 meV apart, with their spins along [0 1 0]. The edge is a valley away from the k-points at which time reversal makes them meet, so it has no linear coefficient. Of such points the band comes nearest to the edge at the zone-boundary point k = (0, 1, 0), 87 meV higher, near which its branches part by 2αk, with α of 0.48 eV Å along [1 0 0], 0.11 along [0 1 0], and next to nothing at right angles to both."]}, "run_times": {"this_property": ["r²SCAN single point, 2 runs (20 atoms): 18 s (32 k-points) and 50 s (120 k-points) on 4 vCPUs (Intel Xeon).", "r²SCAN single point with band energies (20 atoms, 32 k-points, bands at 57 k-points): 11 s on 16 vCPUs (AMD EPYC).", "r²SCAN single point with band energies (20 atoms, 32 k-points, bands at 15 k-points): 27 s on 4 vCPUs (Intel Xeon).", "r²SCAN+SOC single point with band energies (20 atoms, 32 k-points, with a search for the band edges over many further k-points): 1.9 min on 16 vCPUs (Intel Xeon).", "Together these used 40 vCPU-minutes."]}}